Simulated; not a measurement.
{"formula": "Cu(SO4)2", "space_group": "C2/m", "property": "altermagnetism and spin splitting", "method": {"name": "r²SCAN+rVV10", "program": "dft", "known_error": "Its classing of a given order agreed with a second analysis for all 137 antiferromagnets in our tests, so it is as sure as the calculated order and structure."}, "notes": ["These values belong to the calculated collinear order, which may well not be the real one, and another order would have others.", "The remaining notes are on the crystal's structure and ground state.", "Without a U, the gap in r²SCAN+rVV10 of a compound with moments on an open d shell can be several times too narrow.", "r²SCAN+rVV10 can choose the wrong magnetic order, or give one to a crystal that really has none."], "caution": "The crystal's structure or ground state is in some doubt; see the notes after the results.", "structure": {"cell": {"a": 8.989, "b": 6.781, "c": 4.572, "beta": 83.58}, "sites": [["Cu", "2a", 0, 0, 0], ["S", "4i", 0.2032, 0, 0.3376], ["O", "4i", 0.18, 0, 0.6614], ["O", "4i", 0.3598, 0, 0.2407], ["O", "8j", 0.1161, 0.1678, 0.212]], "relaxed_in": "r²SCAN+rVV10", "starting_structure": "a calculated one from the Alexandria database"}, "values": {"is_altermagnet": false, "largest_spin_moment_within_a_sphere_μB": 0.36}, "ground_state": {"method": "r²SCAN+rVV10", "program": "dft", "energy_above_hull_meV_per_atom": 146, "magnetic_order": "antiferromagnetic", "kind_of_order_is_decided_in_this_method": false}, "notes_on_the_results": {"notes": ["In the calculated order, spins are parallel out to 4.57 Å, and opposed in all of the Cu–Cu pairs at 5.63 Å and in none at 6.78 Å. The real crystal's pattern can be another.", "It isn't an altermagnet, since a translation takes one spin's atoms to the other's, which makes the two spins' bands the same at every k-point. None of the orders that were searched is one.", "The remaining notes are on the crystal's structure and ground state.", "The crystal's relaxation moved far from the starting structure.", "The magnetic order is undecided, since the lowest states are too close to rank with confidence.", "The gap depends on the order: in r²SCAN+rVV10 and on the same k-points, another state, with a net moment of 1.0 μB per formula unit, has a gap that is 0.07 eV narrower."]}}